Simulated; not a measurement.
{"formula": "Ca4Al6WO16", "space_group": "I-43m", "property": "relaxed structure and ground state", "method": {"name": "BEEF-vdW", "program": "VASP 6.6.1", "in_general": "The crystal is relaxed with density functional theory in VASP, a plane-wave PAW code, using BEEF-vdW, a nonlocal van der Waals functional that was trained on molecules, solids and surfaces, with spin. DFT starts from a learned potential's guess (PET-MAD or PET-OMat) where that lies near the starting structure, and from the starting structure too where the guess goes far. A few collinear magnetic orders are tried wherever a moment survives, and the relaxation keeps the starting symmetry unless such an order lowers it. All this is at 0 K, for perfectly ordered crystals, without zero-point energy, spin–orbit coupling or a Hubbard U. VASP gives the energies, forces and stresses, and our own optimiser moves the atoms and the cell, with the stress corrected for the finite cutoff."}, "values": {"volume_Å3_per_atom": 15.73, "density_g_per_cm3": 2.98, "formation_energy_eV_per_atom": -3.002, "band_gap_eV": 4.05, "least_direct_gap_eV": 4.05, "magnetic_order": "none"}, "structure": {"cell": {"a": 9.47}, "sites": [["Ca", "8c", 0.2489, 0.2489, 0.2489], ["Al", "12d", 0.25, 0.5, 0], ["W", "2a", 0, 0, 0], ["O", "8c", 0.109, 0.109, 0.109], ["O", "24g", 0.1527, 0.1527, 0.5449]], "relaxed_in": "BEEF-vdW", "starting_structure": "a calculated one from the Materials Project", "before_relaxation": {"space_group": "I-43m", "cell": {"a": 9.46}, "sites": [["Ca", "8c", 0.249, 0.249, 0.249], ["Al", "12d", 0.25, 0.5, 0], ["W", "2a", 0, 0, 0], ["O", "8c", 0.1104, 0.1104, 0.1104], ["O", "24g", 0.1534, 0.1534, 0.5437]]}}, "notes_on_the_results": {"notes": ["Relaxed Ca₄Al₆WO₁₆: space group I-43m, 27 atoms in the primitive cell, 15.73 Å³ per atom, 2.98 g/cm³", "Neighbours: Ca has 7 O (1 at 2.30, 3 at 2.34 and 3 at 3.08 Å). Al has 4 O at 1.77 Å [AlO₄ tetrahedron, angles 106 to 117°]. W has 4 O at 1.79 Å [WO₄ tetrahedron]. O1 has 1 W at 1.79 Å and 1 Ca at 2.30 Å. O2 has 2 Al at 1.77 Å (143° apart) and 2 Ca at 2.34 and 3.08 Å. The shortest Al–Al distance is 3.35 Å and Ca–Al 3.35 Å.", "Formation energy: −3.002 eV per atom, from fcc Ca (space group Fm-3m), fcc Al (space group Fm-3m), bcc W (space group Im-3m) and O₂ molecules.", "Magnetism: no moments survive from a start with parallel spins.", "Band gap (BEEF-vdW): 4.05 eV, direct, at Γ."]}, "run_times": {"this_calculation": ["The learned potential PET-MAD, first guess at the structure, which DFT may not use (27 atoms): 17 s on 4 vCPUs (AMD EPYC).", "VASP, BEEF-vdW single point, 2 runs (27 atoms): 81 s (3×3×3 k-mesh, spin-polarised, light settings) and 1.7 min (4×4×4 k-mesh) on 32 vCPUs (AMD EPYC).", "The learned potential PET-OMat, finite-difference Hessian to precondition DFT's relaxation (27 atoms): 12 s on 4 vCPUs (AMD EPYC).", "VASP, BEEF-vdW relaxation (27 atoms, 3×3×3 k-mesh, 4 steps): 2.1 min on 32 vCPUs (Intel Xeon).", "VASP, BEEF-vdW single point with band energies (27 atoms, 3×3×3 k-mesh, bands at 24 k-points): 3.3 min on 32 vCPUs (AMD EPYC).", "Together these used 4.5 vCPU-hours."]}}